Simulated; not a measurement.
{"formula": "ZrVO4", "space_group": "P2/c", "property": "core-level shift in X-ray photoemission", "of": {"line": "Zr 3d", "reference": "zirconium, in space group 194"}, "method": {"name": "r²SCAN without a U or spin–orbit coupling, with a core electron taken out of one atom in a supercell of 96 atoms, and the valence electrons relaxed (ΔSCF). Our own script subtracts the reference crystal's result", "program": "VASP 6.6.1, with our DFT code and pydefect 0.10.1 for a charged supercell's images", "known_error": "Our only tests on magnets were ten lines of Fe, Co, Ni, NiO, Co₃Sn₂S₂, CuBi₂O₄ and VN (to which r²SCAN gives moments), of which divalent Cu's lay 1.5 eV below the measured one, and the others from 0.7 below to 0.4 above, while in ionic oxides without moments most lines were about 1 eV too high."}, "notes": ["The hole leaves the supercell charged. The screening part includes a correction of +0.31 eV for its periodic images, with the electrons' permittivity of 6.3 to 7.3 that our DFT code gives in PBEsol+U.", "Counted from the valence band's top, as the known error's measurements of such crystals are too, a shift tells as much of that top as of the atom's charge. Counted from the Fermi level, as most spectra are, the line would lie higher by up to that top's real distance from the conduction band. The top is r²SCAN's, whose error differs between kinds of state, so a small shift between two crystals with unlike tops may be the functional's.", "A positive shift is a higher binding energy than the reference's. The initial-state part is from the level's depth in the ground state, and the screening part is positive where the hole is screened less well than in the reference. Satellites, vibrations and surfaces are left out.", "The level's depth is from the crystal's own cell, and the screening part from two runs of the supercell with the same settings, with the hole and without. There the hole's atom is a species of its own, and the others may have softer PAW files.", "The reference was calculated at its measured structure.", "The remaining notes are on the crystal's structure and ground state.", "r²SCAN+U can choose the wrong magnetic order, or give one to a crystal that really has none.", "A U can give moments to a compound with one d electron that really has none, as it does the metal SrVO₃, and VO₂, whose ions really pair."], "values": {"binding_energy_from_the_valence_band_top_eV": 181.42, "binding_energy_shift_eV": 2.62, "initial_state_part_eV": 0.9, "screening_part_eV": 1.72, "counted_from": "the valence band's top", "reference_counted_from": "the Fermi level"}, "structure": {"cell": {"a": 4.865, "b": 5.153, "c": 5.022, "beta": 97}, "sites": [["Zr", "2e", 0, 0.2387, 0.25], ["V", "2f", 0.5, 0.6963, 0.25], ["O", "4g", 0.2377, 0.0811, 0.5958], ["O", "4g", 0.2548, 0.4345, 0.9836]], "relaxed_in": "r²SCAN+U (U = 1 eV on V)", "starting_structure": "a calculated one from the Alexandria database"}, "ground_state": {"method": "r²SCAN+U", "program": "our DFT code", "energy_above_hull_meV_per_atom": 5, "magnetic_order": "antiferromagnetic"}, "notes_on_the_results": {"notes": ["The spins were started in the crystal's antiferromagnetic order, but without its U. The reference, zirconium, is calculated with no moments allowed, so any shift includes what the moments themselves do."]}, "run_times": {"this_property": ["Our DFT code, PBEsol+U DFPT permittivity and Born charges with their ground state (24 atoms, 140 k-points, further k-points of its own for the field's response, spin-polarised): 1.9 min on 16 vCPUs (AMD EPYC).", "pydefect, image-charge correction: 2 s on 4 vCPUs (AMD EPYC).", "Its runs, timed or not, include those on its reference."]}}